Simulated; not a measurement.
{"title": "A matched pair for the selective deposition of Ru: RuO₄, with Hhfac as the inhibitor, on TiN(100) and on Si₃N₄", "precursor": "RuO₄ [ruthenium tetroxide]", "inhibitor": "Hhfac [hexafluoroacetylacetone (enol)]", "co-reactant": "H₂ [hydrogen]", "series": ["Selective deposition: RuO₄ [ruthenium tetroxide], after each inhibitor, on two surfaces. The first is bare TiN(100), and the second is amorphous Si₃N₄ with 4.3 NH₂ and 4.3 NH per nm²"], "method": "Plane-wave PAW DFT, on periodic slabs. Learned potentials quenched any glass and proposed the poses and paths, and r²SCAN+rVV10 refined the lowest, so it gives the structures, bond lengths and charges. The other functionals' energies are single points on those structures, with hybrids only where the slab has a gap. A lower pose or path may exist, and only a few sorts of first reaction were searched. On a layer those were up to three sorts at what is left of the surface, and one attack on the inhibitor.", "known_errors": "Such calculations failed our test of whether they predict a measured selectivity. A kinetic rule, which we fixed beforehand, turned their energies into a call of growth on one surface, on the other, or with no selectivity. It was right for 22 of 50 published cases (44%), where always saying “no selectivity” is right for 25. Of the 25 selective cases it got 6 and had 3 backwards, and it called 9 of the other 25 selective. Where all the functionals agreed it was right for 19 of 38. On 24 further cases it got 11, as does that same guess. This tests the slabs, the energies and that rule together, and says nothing of any one energy's accuracy. The simpler comparisons of rates that are given here weren't tested themselves, and neither they nor the methods' agreement should be read as a forecast of whether or where a film grows. Each surface is one small, ideal patch, which is taken to stay as it is. A rate is that of the most reactive site that was found, however scarce, so a face with few such sites can seem as reactive as one with many. Steps, grain boundaries, dirt, later reactions, the precursor's decomposition in the gas and the growth of nuclei are left out, so a ratio of first steps' rates isn't a film's selectivity. This method's transition states missed our check against measurements: r²SCAN+rVV10 put 18 of 19, mostly of small molecules on silicon and metals, lower against the gas than experiments do, and was off by 0.38 eV on average (76% of their mean size, or 3.7 decades in a rate at 250 °C), and rev-vdW-DF2 by 0.30 eV (59%). A second check judged r²SCAN+rVV10's mean errors by pass marks that we fixed beforehand. Its measurements are mostly of small molecules, and its desorptions mostly of weakly bound ones, near 200 K. The 55 free-energy barriers to desorption from metals were 22% off, mostly too high, which passes, but is no better than guessing one value for all (rev-vdW-DF2 was 30% off, mostly too low, and misses). Without Au and Ag r²SCAN+rVV10's error is 32%, which would miss. The 31 on bare oxides and graphite were 18% off, which passes (rev-vdW-DF2 was 29% off, and misses). The 20 prefactors of desorption were 1.5 decades off, mostly too high, which only just passes, but is no better than guessing one value for all. The 16 free-energy barriers to a first reaction on metals were 26% off, mostly too low, which misses (rev-vdW-DF2 was 26% off, mostly too low, and misses). The 14 free-energy barriers to a layer's decomposition on metals were 51% off, mostly too high, which misses, and is no better than guessing one value for all (rev-vdW-DF2 was 50% off, and misses). The worst was four times too high, in a perfect layer that left its fragments no free site, and 3 more layers gave no value. The 10 chances that a precursor reacts at a collision were 4.2 decades off, too high in 8, which misses, and is no better than guessing one value for all (rev-vdW-DF2 was 4.0 decades off, too high in 8, and misses). About half of those references are our estimates from the dose that saturates a face, whereas the calculation is for its best site. The 12 chances that H₂ or CH₄ reacts at a collision with a metal were 1.6 decades off, too high in 12, which passes (rev-vdW-DF2 was 1.0 decades off, too high in 10, and passes). The 43 full layers' densities were 27% off, which misses. On metals the outcome was right for 42 of 43 molecules that react on heating, and 18 of 27 that leave whole, which misses. Another 5 of its slowest cases hadn't ended. No rate was checked for a precursor of Mo, Ru or Hf, on a native oxide, or for any precursor on a layer. The Si₃N₄ slab isn't in its lowest form. The values here count from the slab as it was prepared, unless they say otherwise.", "definitions": "Energies are electronic ones, in eV, with no zero-point term. A binding energy, a top and a reaction energy count from the surface and the molecule apart, and are negative where they lie lower. A reaction's top is its highest saddle, or what stands in for one, and its products may lie higher still. Its barrier is that top above the whole molecule's bound state, as it's given. No barrier was searched between that state and the gas or a path's start, so the desorption barrier is taken as the binding's size. A reaction's values are those of the site where its path was followed, and its product may lie lower at another. A table of the fastest reaction's rates takes each method's own fastest at each temperature. But on a layer each reaction's way in from the gas was followed too, and gives the top where it's the harder step. A layer's loss counts from the intact layer, with any co-reactant apart. It's that of one of the better-held molecules, so a weaker one may go sooner, and the last ones later. A method that has no value for it is given r²SCAN+rVV10's in the fates. Those and the uptakes are a freshly dosed layer's, before any co-reactant. A star marks what is bound to the surface, and ·H a molecule or ligand that has taken up a hydrogen.", "rates": {"about": "Rates are by transition-state theory, from each named method's energies on r²SCAN+rVV10's structures, with a value for each temperature. The spread is the range of the methods' logarithms. rev-vdW-DF2 and optB88-vdW are close kin, so their agreement shows little. Gases are ideal, with their translation, rigid rotation, symmetry number and spin. Calculated vibrations are r²SCAN+rVV10's harmonic ones, of the whole molecule and of the surface's light atoms that it engages. A small imaginary one counts as real, and any under 50 cm⁻¹ is raised to that. Estimated vibrations come from a rule of ours, which turns a gas's rigid motions into soft vibrations and is fitted to calculated ones, so their prefactors are only typical ones. On 919 calculated states, most of them outside that fit, it misses the free energy's thermal part by 12% on average (about 13-fold in a rate at 280 °C), and by far more with bulky ligands, so it's shifted to match a like calculated state where there is one. Every site is taken to cover 0.2 nm², to match the calculated one, to ignore its neighbours and to trap each molecule that strikes it while it's empty. Desorption follows from that by detailed balance. “At once” marks a constant over kT/h, about 10¹³ s⁻¹, where this theory fails and no spread is given. A reaction's rate is how fast an unreacted site is converted for good, if that were its only reaction. A product can fall back until its by-product leaves, or until a further step uses it up, which is assumed to take a second. Only the time that a site spends unreacted is counted, so a rate can exceed that step's. A reaction with no barrier, whose product lies below the bound molecule, is taken straight from the gas, with no wait as that molecule, so its rate is an upper limit. A layer's group that leaves as a molecule counts as lost only once it's in the gas. An H atom that splits off an arriving molecule on a metal is assumed not to return. The rate includes the wait for a molecule, so it can't exceed the collisions, and methods that all reach that limit may still differ on the barrier. Tunnelling, other conformers and a weakly bound molecule's free gliding are left out, so the spread isn't the whole error. These are single steps on an ideal face, and not rates of growth.", "celsius": [150, 250, 350], "pressures_Pa": {"precursor": 10, "inhibitor": 100, "co-reactant": 100}}, "surfaces": {"TiN(100)": {"is": "bare TiN(100)", "work_function_eV": {"r²SCAN+rVV10": 2.79}}, "Si₃N₄": {"is": "amorphous Si₃N₄ with 4.3 NH₂ and 4.3 NH per nm²", "note": "This is one patch of 1.2 nm² of one glass, whose sites differ from each other and from other patches'. Its top has tetrahedra that share an edge, which may be unusually reactive.", "slab's_band_edges_from_the_vacuum_eV": {"r²SCAN+rVV10": {"highest_filled": -4.53, "lowest_empty": -0.76}, "HSE06-D3(BJ)": {"highest_filled": -5.15, "lowest_empty": -0.75}}}}, "precursor_on_the_clean_surfaces": {"TiN(100)": {"cell": "1.16 nm², 104 atoms before the gas, 3×3 k-points and 540 eV", "doubts": ["Some of these results are doubtful; see the notes after them."], "whole_molecule": {"held_by": "4 bonds between its O and the face's Ti and 1 bond between its Ru and the face's N", "shortest_distances_Å": {"its O to the face's Ti": 1.73, "its Ru to the face's N": 1.98}, "its_most_stretched_bond": "Ru–O, by 22%", "bader_charge_of_the_bound_molecule_e": -2.63, "binding_energy_eV": {"r²SCAN+rVV10": -8.75, "rev-vdW-DF2": -7.29, "optB88-vdW": -7.72, "spread": "1.46 eV (17%)"}, "vibrations": "calculated", "desorption": {"log10_rate_constant_per_second": {"r²SCAN+rVV10": [-85.8, -66.1, -52.7], "rev-vdW-DF2": [-68.4, -51.9, -40.8], "optB88-vdW": [-73.5, -56.1, -44.3], "spread": [17.4, 14.2, 11.9]}}}, "fastest_reaction_by_r²SCAN+rVV10_at_250_C": {"equation": "RuO₄ → RuO₂* + O* + O*, in which further bonds part too", "doubts": ["Some of these results are doubtful; see the notes after them."], "sort": "scission of its Ru–O bond", "lengths_at_its_top_Å": {"Ru–O, parting": 2.93}, "bader_charge_of_the_gas's_atoms_at_its_end_e": -3.13, "barrier_eV": {"r²SCAN+rVV10": 1.77, "rev-vdW-DF2": 1.67, "optB88-vdW": 1.65, "spread": "0.12 eV (7%)"}, "top_eV": {"r²SCAN+rVV10": -6.99, "rev-vdW-DF2": -5.62, "optB88-vdW": -6.07, "spread": "1.37 eV (20%)"}, "reaction_energy_eV": {"r²SCAN+rVV10": -7.85, "rev-vdW-DF2": -6.43, "optB88-vdW": -6.95, "spread": "1.42 eV (18%)"}, "vibrations": "calculated", "notes_on_the_results": {"doubts": ["By r²SCAN+rVV10 at 250 °C its product mostly falls back, so its rate rests on the assumed further step, and would be higher if that is quicker.", "One of its bonds parts where no saddle was located, so its saddle is that of another stage.", "Bonds other than its own changed too, and the energies include that."]}}, "notes_on_the_results": {"doubts": ["The bound molecule has a bond far longer than in the gas (Ru–O, by 22%), so it's only loosely called whole."]}}, "Si₃N₄": {"cell": "1.16 nm², 105 atoms before the gas, 1×1 k-points and 540 eV", "doubts": ["Some of these results are doubtful; see the notes after them."], "whole_molecule": {"held_by": "2 bonds between its O and the face's Si and 2 bonds between its Ru and the face's N", "shortest_distances_Å": {"its O to the face's Si": 1.71, "its Ru to the face's N": 2.25}, "its_most_stretched_bond": "Ru–O, by 12%", "bader_charge_of_the_bound_molecule_e": -1.37, "binding_energy_eV": {"r²SCAN+rVV10": -1.02, "rev-vdW-DF2": -0.7, "optB88-vdW": -0.89, "HSE06-D3(BJ)": -0.78, "spread": "0.32 eV (31%)"}, "vibrations": "calculated", "desorption": {"log10_rate_constant_per_second": {"r²SCAN+rVV10": [6.9, 9.0, 10.4], "rev-vdW-DF2": [10.8, 12.2, 13.1], "optB88-vdW": [8.5, 10.3, 11.5], "HSE06-D3(BJ)": [9.8, 11.4, 12.4], "spread": [3.9, 3.2, 2.7]}}}, "fastest_reaction_by_r²SCAN+rVV10_at_250_C": {"equation": "RuO₄ → RuO₄*, with new covalent bonds", "doubts": ["Some of these results are doubtful; see the notes after them."], "sort": "a reaction in which the face's Si–N bond parts", "lengths_at_its_top_Å": {"Si–N, parting": 2.58, "O–N, forming": 2.94, "O–Si, forming": 3.66}, "bader_charge_of_the_gas's_atoms_at_its_end_e": -1.26, "barrier_eV": {"r²SCAN+rVV10": 1.43, "rev-vdW-DF2": 1.03, "optB88-vdW": 1.08, "HSE06-D3(BJ)": 1.33, "spread": "0.40 eV (28%)"}, "top_eV": {"r²SCAN+rVV10": 0.4, "rev-vdW-DF2": 0.33, "optB88-vdW": 0.19, "HSE06-D3(BJ)": 0.55, "spread": "0.36 eV (90%)"}, "reaction_energy_eV": {"r²SCAN+rVV10": -1.44, "rev-vdW-DF2": -0.91, "optB88-vdW": -1.12, "HSE06-D3(BJ)": -1.99, "spread": "1.08 eV (75%)"}, "vibrations": "calculated and estimated", "notes_on_the_results": {"doubts": ["Its top has no imaginary vibration among the atoms that were moved, so it's very flat, or needs more of the face to move.", "Its reaction energy is that of a lower form of the product, to which no way was calculated."]}}, "other_reactions": [{"equation": "N–H* + RuO₄ → N–RuO₃(OH)*", "doubts": ["Some of these results are doubtful; see the notes after them."], "r²SCAN+rVV10": {"reaction_energy_eV": -0.33}, "notes_on_the_results": {"doubts": ["At 250 °C its product mostly falls back.", "The total spin changes on its way, and that crossing wasn't calculated.", "A path with a saddle 0.94 eV lower was passed over, for its poorer product or its other stages."]}}], "notes_on_the_results": {"doubts": ["In r²SCAN+rVV10 both the bound molecule and the face have gained spin, so an electron has probably moved between them, and the binding includes that.", "D3's coefficients for Ru switch near these structures, by a step of about 0.11 eV for each such atom, so HSE06-D3(BJ)'s values are less sure.", "The program warned of the electronic state or energy of the bound molecule (changed order)."]}}}, "inhibitor_on_the_clean_surfaces": {"TiN(100)": {"cell": "1.16 nm², 104 atoms before the gas, 3×3 k-points and 570 eV", "whole_molecule": {"held_by": "2 bonds between its O and the face's Ti and 1 bond between its C and the face's Ti", "shortest_distances_Å": {"its O to the face's Ti": 2.01, "its C to the face's Ti": 2.32}, "its_most_stretched_bond": "C–O, by 12%", "bader_charge_of_the_bound_molecule_e": -1.39, "binding_energy_eV": {"r²SCAN+rVV10": -3.35, "rev-vdW-DF2": -2.72, "optB88-vdW": -3.03, "spread": "0.63 eV (19%)"}, "vibrations": "calculated", "desorption": {"log10_prefactor_per_second_at_250_C": 19.3, "log10_rate_constant_per_second": {"r²SCAN+rVV10": [-19.8, -12.3, -7.3], "rev-vdW-DF2": [-12.3, -6.2, -2.2], "optB88-vdW": [-16.1, -9.3, -4.7], "spread": [7.5, 6.1]}}}, "fastest_reaction_by_r²SCAN+rVV10_at_250_C": {"equation": "Hhfac → hfac* + H*, by O–H scission, with the H going to the face's N", "doubts": ["Some of these results are doubtful; see the notes after them."], "sort": "scission of its O–H bond at the face's N", "lengths_at_its_top_Å": {"O–H, parting": 1.22, "H–N, forming": 1.27}, "bader_charge_of_the_gas's_atoms_at_its_end_e": -1.34, "barrier_eV": {"r²SCAN+rVV10": 0.68, "rev-vdW-DF2": 0.74, "optB88-vdW": 0.76, "spread": "0.08 eV (12%)"}, "top_eV": {"r²SCAN+rVV10": -2.66, "rev-vdW-DF2": -1.97, "optB88-vdW": -2.27, "spread": "0.69 eV (26%)"}, "vibrations": "calculated", "log10_prefactor_per_second_at_250_C": 11.9, "notes_on_the_results": {"doubts": ["By r²SCAN+rVV10 at 250 °C its H could return within a second, so its rate holds only if that H is carried off."]}}}, "Si₃N₄": {"cell": "1.16 nm², 105 atoms before the gas, 1×1 k-points and 570 eV", "whole_molecule": {"held_by": "1 hydrogen bond between its O and the face's H", "shortest_distances_Å": {"its O to the face's H": 2.14}, "bader_charge_of_the_bound_molecule_e": -0.13, "binding_energy_eV": {"r²SCAN+rVV10": -0.87, "rev-vdW-DF2": -0.73, "optB88-vdW": -0.96, "HSE06-D3(BJ)": -0.75, "ωB97M-V": -0.87, "spread": "0.23 eV (26%)"}, "vibrations": "calculated", "desorption": {"log10_prefactor_per_second_at_250_C": 18.1, "log10_rate_constant_per_second": {"r²SCAN+rVV10": [9.0, 10.8, 11.9], "rev-vdW-DF2": [10.7, 12.1, 13.1], "optB88-vdW": [7.9, 9.8, 11.2], "HSE06-D3(BJ)": [10.4, 11.9, 12.8], "ωB97M-V": [9.0, 10.7, 11.9], "spread": [2.8, 2.3, 1.9]}}}, "fastest_reaction_by_r²SCAN+rVV10_at_250_C": {"equation": "Hhfac → C₅HO₂F₆* + H*", "doubts": ["Some of these results are doubtful; see the notes after them."], "sort": "a reaction in which its O–H bond parts", "bader_charge_of_the_gas's_atoms_at_its_end_e": -0.44, "vibrations": "calculated", "notes_on_the_results": {"doubts": ["No barrier was found on the path to its product. By r²SCAN+rVV10 at 250 °C its product mostly falls back, so its rate rests on the assumed further step, and would be higher if that is quicker."]}}, "other_reactions": [{"equation": "Hhfac → hfac* + H*, by O–H scission, opening one of the face's Si–N bonds", "notes_on_the_results": {"doubts": ["At 250 °C its product mostly falls back."]}}, {"equation": "NH₂* + Hhfac → hfac* + NH₃", "doubts": ["Some of these results are doubtful; see the notes after them."], "r²SCAN+rVV10": {"top_eV": -0.09, "reaction_energy_with_the_by_product_in_the_gas_eV": -0.66}, "notes_on_the_results": {"doubts": ["Another proposed path, which might be lower, came to nothing in DFT.", "A path with a saddle 0.13 eV lower was passed over, for its poorer product or its other stages."]}}]}}, "inhibitor_layers": {"TiN(100)": {"form": "a layer of C₅HO₂F₆ from Hhfac, held by O–Ti bonds (Hhfac → C₅HO₂F₆* + ½ H₂)", "doubts": ["Some of these results are doubtful; see the notes after them."], "molecules_in_the_cell": 5, "molecules_per_nm2": 2.8, "height_Å": 5.3, "bonds_to_the_face": {"O–Ti": {"for_each_molecule": 2.0, "mean_Å": 1.95}, "F–Ti": {"for_each_molecule": 0.2, "mean_Å": 2.37}}, "share_of_the_face_hidden_from_above": 0.97, "widest_opening_from_above_Å": 1.1, "widest_opening_with_one_missing_Å": 2.9, "energy_of_adding_the_first_eV": {"r²SCAN+rVV10": -3.36, "rev-vdW-DF2": -2.62, "optB88-vdW": -3.01, "spread": "0.74 eV (22%)"}, "loss_by_H₂": {"equation": "C₅HF₆O₂* + H₂ → Hhfac + H*", "doubts": ["Some of these results are doubtful; see the notes after them."], "top_eV": {"r²SCAN+rVV10": 1.35, "rev-vdW-DF2": 1.41, "optB88-vdW": 1.41, "spread": "0.06 eV (4%)"}, "reaction_energy_with_the_by_product_in_the_gas_eV": {"r²SCAN+rVV10": 2.77, "rev-vdW-DF2": 2.21, "optB88-vdW": 2.76, "spread": "0.56 eV (20%)"}, "vibrations": "calculated", "log10_rate_per_molecule_per_second": {"r²SCAN+rVV10": [-23.2, -16.7, -12.4], "rev-vdW-DF2": [-16.5, -11.6, -8.9], "optB88-vdW": [-23.0, -16.6, -12.3], "spread": [6.7, 3.5]}, "notes_on_the_results": {"doubts": ["Its saddle is DFT's version of a proposed path's top, and wasn't joined to the reactants and the product, so a higher one may lie on the way.", "The layer is crowded, in that its weakest molecule gains 1.2 eV less than a lone one in r²SCAN+rVV10. Any one molecule's loss can relieve that, so a fast loss may only thin the layer."]}}, "notes_on_the_results": {"doubts": ["The program warned of the cell with 6 molecules (density in vacuum)."]}}, "Si₃N₄": {"form": "a layer of C₅HO₂F₆ from Hhfac, held by O–Si bonds, in place of some of the face's NH₂ (Hhfac + NH₂* → C₅HO₂F₆* + NH₃)", "molecules_in_the_cell": 2, "molecules_per_nm2": 1.7, "height_Å": 3.5, "bonds_to_the_face": {"O–Si": {"for_each_molecule": 1.0, "mean_Å": 1.7}}, "hydrogen_bonds": {"the face's N–H to its O": {"for_each_molecule": 1.5, "mean_Å": 2.23}}, "share_of_the_face_hidden_from_above": 0.69, "widest_opening_from_above_Å": 2.4, "widest_opening_with_one_missing_Å": 6.9, "face's_protons_left_in_the_cell": {"N–H": 11}, "energy_of_adding_the_first_eV": {"r²SCAN+rVV10": -0.68, "rev-vdW-DF2": -0.58, "optB88-vdW": -0.8, "HSE06-D3(BJ)": -0.65, "ωB97M-V": -0.82, "spread": "0.24 eV (35%)"}, "loss_by_heat": {"equation": "C₅HF₆O₂* + H* → Hhfac", "top_eV": {"r²SCAN+rVV10": 3.82, "rev-vdW-DF2": 3.54, "optB88-vdW": 3.62, "HSE06-D3(BJ)": 3.85, "ωB97M-V": 3.95, "spread": "0.41 eV (11%)"}, "reaction_energy_with_the_by_product_in_the_gas_eV": {"r²SCAN+rVV10": 4.19, "rev-vdW-DF2": 3.77, "optB88-vdW": 4.16, "HSE06-D3(BJ)": 4.08, "ωB97M-V": 4.38, "spread": "0.61 eV (15%)"}, "vibrations": "calculated", "log10_rate_per_molecule_per_second": {"r²SCAN+rVV10": [-31.8, -23.1, -17.3], "rev-vdW-DF2": [-28.5, -20.5, -15.1], "optB88-vdW": [-30.1, -21.4, -15.8], "HSE06-D3(BJ)": [-32.1, -23.4, -17.5], "ωB97M-V": [-33.4, -24.4, -18.4], "spread": [4.9, 3.9, 3.3]}}, "loss_by_H₂": {"equation": "C₅HF₆O₂* + H₂ → Hhfac + H*", "top_eV": {"r²SCAN+rVV10": 1.91, "rev-vdW-DF2": 1.87, "optB88-vdW": 1.93, "HSE06-D3(BJ)": 1.99, "ωB97M-V": 2.22, "spread": "0.35 eV (18%)"}, "reaction_energy_with_the_by_product_in_the_gas_eV": {"r²SCAN+rVV10": 1.24, "rev-vdW-DF2": 1.06, "optB88-vdW": 1.41, "HSE06-D3(BJ)": 1.07, "ωB97M-V": 1.39, "spread": "0.35 eV (28%)"}, "vibrations": "calculated", "log10_rate_per_molecule_per_second": {"r²SCAN+rVV10": [-20.8, -16.3, -13.2], "rev-vdW-DF2": [-20.2, -15.8, -12.8], "optB88-vdW": [-20.9, -16.4, -13.3], "HSE06-D3(BJ)": [-21.7, -17.0, -13.8], "ωB97M-V": [-24.4, -19.2, -15.7], "spread": [4.2, 3.4, 2.9]}}}}, "precursor_on_a_full_layer": {"Si₃N₄": {"cell": "1.16 nm², with 127 atoms in the slab and its layer, 1×1 k-points and a cutoff of 570 eV", "not_searched": ["The clean face's reaction N–H* + RuO₄ → N–RuO₃(OH)* wasn't searched here."], "whole_molecule": {"held_by": "no bond or hydrogen bond, going by distances", "shortest_distances_Å": {"its O to the face's Si": 3.1}, "height_of_its_Ru_above_the_undisturbed_layer's_highest_heavy_atom_Å": -1.7, "bader_charge_of_the_bound_molecule_e": -0.18, "binding_energy_eV": {"r²SCAN+rVV10": -0.49, "rev-vdW-DF2": -0.35, "optB88-vdW": -0.56, "HSE06-D3(BJ)": -0.37, "spread": "0.21 eV (43%)"}, "vibrations": "estimated", "desorption": {"log10_prefactor_per_second_at_250_C": 15.4, "log10_rate_constant_per_second": {"r²SCAN+rVV10": [10.9, 11.8, 12.4], "rev-vdW-DF2": [12.5, "at once", "at once"], "optB88-vdW": [10.0, 11.1, 11.7], "HSE06-D3(BJ)": [12.4, 13.0, "at once"], "spread": [2.5, null, null]}}}, "fastest_reaction_by_r²SCAN+rVV10_at_250_C": {"equation": "[C₅HF₆O₂]* + RuO₄ → [C₅HF₆O₂]O₂RuO₂*, where the inhibitor's group is in square brackets", "doubts": ["Some of these results are doubtful; see the notes after them."], "sort": "an attack across one of the inhibitor's π bonds", "lengths_at_its_top_Å": {"C–O, forming": 1.95}, "barrier_eV": {"r²SCAN+rVV10": 0.51, "rev-vdW-DF2": 0.47, "optB88-vdW": 0.54, "HSE06-D3(BJ)": 0.44, "spread": "0.10 eV (20%)"}, "top_eV": {"r²SCAN+rVV10": 0.02, "rev-vdW-DF2": 0.12, "optB88-vdW": -0.03, "HSE06-D3(BJ)": 0.08, "spread": "0.15 eV"}, "reaction_energy_eV": {"r²SCAN+rVV10": -1.17, "rev-vdW-DF2": -0.79, "optB88-vdW": -0.91, "HSE06-D3(BJ)": -1.84, "spread": "1.05 eV (90%)"}, "vibrations": "calculated and estimated", "log10_prefactor_per_second_at_250_C": 11.8, "notes_on_the_results": {"doubts": ["By r²SCAN+rVV10 at 250 °C its product mostly falls back, so its rate rests on the assumed further step, and would be higher if that is quicker."]}}, "log10_rate_of_the_fastest_reaction_per_site_per_second": {"r²SCAN+rVV10": [-0.5, -1.7, -3.4], "rev-vdW-DF2": [-3.5, -5.3, -6.5], "optB88-vdW": [-2.0, -4.1, -5.5], "HSE06-D3(BJ)": [-1.1, -0.8, -0.6], "spread": [3.0, 4.5, 5.9]}}}, "precursor_on_a_layer_with_one_molecule_missing": {"TiN(100)": {"cell": "1.78 nm², with 216 atoms in the slab and its layer, 2×2 k-points and a cutoff of 570 eV", "whole_molecule": {"held_by": "bonding of its O to the face's Ti and bonding of its Ru to the face's N", "shortest_distances_Å": {"its O to the face's Ti": 1.74}, "height_of_its_Ru_above_the_undisturbed_layer's_highest_heavy_atom_Å": -3.4, "bader_charge_of_the_bound_molecule_e": -2.36, "binding_energy_eV": {"r²SCAN+rVV10": -7.7, "rev-vdW-DF2": -6.21, "optB88-vdW": -6.69, "spread": "1.49 eV (19%)"}, "vibrations": "estimated", "desorption": {"log10_prefactor_per_second_at_250_C": 17.8, "log10_rate_constant_per_second": {"r²SCAN+rVV10": [-73.6, -56.1, -44.2], "rev-vdW-DF2": [-55.8, -41.7, -32.2], "optB88-vdW": [-61.6, -46.4, -36.1], "spread": [17.8, 14.4, 12.0]}}}, "reactions": "No further reaction was searched, since in the learned potential the precursor reacts freely with the face itself. The products of scission of its Ru–O bond didn't keep their bonds as DFT relaxed them."}, "Si₃N₄": {"cell": "1.16 nm², with 116 atoms in the slab and its layer, 1×1 k-points and a cutoff of 570 eV", "doubts": ["Some of these results are doubtful; see the notes after them."], "not_searched": ["The clean face's reaction N–H* + RuO₄ → N–RuO₃(OH)* wasn't searched here."], "whole_molecule": {"held_by": "no bond or hydrogen bond, going by distances", "shortest_distances_Å": {"its O to the face's Si": 2.78}, "height_of_its_Ru_above_the_undisturbed_layer's_highest_heavy_atom_Å": -1.9, "bader_charge_of_the_bound_molecule_e": -0.29, "binding_energy_eV": {"r²SCAN+rVV10": -0.79, "rev-vdW-DF2": -0.64, "optB88-vdW": -0.86, "HSE06-D3(BJ)": -0.65, "spread": "0.22 eV (28%)"}, "vibrations": "estimated", "desorption": {"log10_prefactor_per_second_at_250_C": 15.4, "log10_rate_constant_per_second": {"r²SCAN+rVV10": [7.4, 8.9, 9.9], "rev-vdW-DF2": [9.2, 10.4, 11.2], "optB88-vdW": [6.5, 8.3, 9.4], "HSE06-D3(BJ)": [8.9, 10.2, 11.0], "spread": [2.7, 2.1, 1.8]}}}, "fastest_reaction_by_r²SCAN+rVV10_at_250_C": {"equation": "[C₅HF₆O₂]* + RuO₄ → [C₅HF₆O₂]O₂RuO₂*, where the inhibitor's group is in square brackets", "sort": "an attack across one of the inhibitor's π bonds", "lengths_at_its_top_Å": {"C–O, forming": 2.17}, "barrier_eV": {"r²SCAN+rVV10": 0.71, "rev-vdW-DF2": 0.66, "optB88-vdW": 0.77, "HSE06-D3(BJ)": 0.68, "spread": "0.11 eV (15%)"}, "top_eV": {"r²SCAN+rVV10": -0.08, "rev-vdW-DF2": 0.02, "optB88-vdW": -0.08, "HSE06-D3(BJ)": 0.03, "spread": "0.11 eV"}, "reaction_energy_eV": {"r²SCAN+rVV10": -1.5, "rev-vdW-DF2": -1.08, "optB88-vdW": -1.15, "HSE06-D3(BJ)": -2.07, "spread": "0.99 eV (66%)"}, "vibrations": "calculated and estimated", "log10_prefactor_per_second_at_250_C": 11.9}, "log10_rate_of_the_fastest_reaction_per_site_per_second": {"r²SCAN+rVV10": [0.7, 0.6, -0.7], "rev-vdW-DF2": [-0.6, -2.5, -4.1], "optB88-vdW": [0.5, -1.7, -3.5], "HSE06-D3(BJ)": [-0.6, -0.4, -0.2], "spread": [1.3, 3.1, 3.9]}, "notes_on_the_results": {"doubts": ["D3's coefficients for Ru switch near these structures, by a step of about 0.11 eV for each such atom, so HSE06-D3(BJ)'s values are less sure."]}}}, "run_times": {"about": "Measured hours of all the calculations that this pair draws on, most of which other records share. A card is a GPU.", "programs": ["dft", "dft", "PET-MAD-S 1.6.0", "simple-dftd3 1.7"], "r²SCAN+rVV10": {"core_hours": 2927.53}, "rev-vdW-DF2": {"core_hours": 145.27}, "optB88-vdW": {"core_hours": 162.51}, "HSE06-D3(BJ)": {"core_hours": 0.25, "card_hours": 0.26}, "ωB97M-V": {"core_hours": 0.41, "card_hours": 0.24}, "searches, and other runs": {"core_hours": 658.11, "card_hours": 0.23}}}